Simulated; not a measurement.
{"material": "amorphous Co₆₀P₂₀Zr₁₅B₅", "nominal_atomic_percent": {"B": 5.0, "Co": 60.0, "P": 20.0, "Zr": 15.0}, "how_its_cells_were_made": "The learned potential PET-OMat-S 1.0 cooled 4 melts of about 100 atoms (starting temperature 3300 to 3400 K) at 90 to 93 K/ps, with its pressure corrected to DFT's, to 45% of their starting temperature, and then to 300 K in a few ps. VASP, in r²SCAN at one k-point, with collinear spin from a ferromagnetic start, then relaxed each glass's atoms and volume at 0 K. So fast a quench leaves more disorder than a real glass has, and the composition may really crystallise or unmix.", "cell": "Number 4 of 4. One cell's values scatter about the glass's.", "atoms_in_the_cell": {"B": 5, "Co": 61, "P": 20, "Zr": 15}, "structure": {"method": "A learned potential's quench, relaxed in r²SCAN by VASP.", "cubic_cell_side_angstrom": 10.735, "positions_angstrom": {"B": [[6.65, 0.88, 0.17], [9.05, 3.7, 10.19], [9.16, 8.39, 3.94], [0.51, 6.25, 5.71], [9.97, 8.96, 5.4]], "Co": [[3.76, 3.6, 5.57], [2.52, 3.22, 3.26], [7.66, 2.55, 6.16], [9.76, 1.73, 4.67], [7.75, 4.55, 8.79], [7.42, 0.78, 4.54], [5.33, 7.94, 3.38], [6.29, 9.83, 1.04], [5.68, 7.73, 7.25], [9.35, 0.22, 8.88], [5.7, 5.09, 2.71], [3.39, 1.27, 5.01], [10.29, 10.01, 3.76], [1.47, 4.65, 4.97], [4.62, 5.59, 6.55], [3.16, 4.32, 8.08], [2.26, 1.47, 0.0], [9.43, 7.11, 5.64], [2.02, 5.51, 2.02], [2.48, 8.55, 7.93], [4.68, 1.13, 0.92], [2.21, 10.19, 3.89], [2.65, 7.98, 2.78], [9.44, 9.26, 7.24], [0.61, 10.44, 0.01], [3.37, 0.45, 7.2], [9.76, 8.58, 1.78], [0.24, 3.84, 3.01], [10.18, 5.35, 9.37], [8.75, 0.25, 0.69], [1.13, 8.2, 5.21], [1.26, 3.46, 9.39], [6.94, 9.83, 8.11], [3.22, 10.27, 9.59], [0.69, 4.74, 7.22], [0.23, 7.34, 7.67], [7.84, 9.5, 2.79], [3.98, 4.19, 1.55], [3.91, 3.13, 10.25], [7.78, 7.77, 0.56], [0.04, 4.46, 0.68], [8.4, 5.29, 0.55], [3.69, 6.61, 8.56], [6.87, 1.24, 2.11], [1.18, 0.91, 8.63], [7.47, 3.17, 3.51], [8.96, 2.71, 1.38], [5.67, 0.54, 6.45], [2.38, 6.4, 6.5], [5.43, 0.96, 9.24], [9.79, 8.78, 10.02], [4.96, 5.26, 10.13], [10.41, 1.93, 10.37], [7.97, 2.06, 9.83], [2.75, 10.23, 1.35], [4.96, 2.73, 3.11], [4.15, 6.56, 1.39], [1.91, 2.63, 6.87], [2.65, 5.3, 10.48], [6.05, 4.41, 4.92], [7.29, 5.69, 6.51]], "P": [[1.01, 2.56, 4.83], [7.35, 1.23, 7.98], [5.83, 6.81, 5.17], [9.0, 4.56, 2.51], [1.0, 9.32, 2.26], [9.83, 6.87, 0.38], [6.37, 6.19, 0.82], [0.57, 9.48, 8.6], [3.14, 2.0, 8.64], [1.9, 3.43, 1.02], [4.34, 8.79, 1.55], [1.61, 5.99, 8.73], [3.21, 1.21, 2.7], [8.91, 0.48, 6.2], [5.93, 5.88, 8.35], [5.71, 2.22, 5.08], [4.77, 9.65, 7.86], [9.35, 5.5, 7.35], [8.86, 0.84, 2.88], [7.69, 9.56, 10.09]], "Zr": [[0.9, 0.08, 6.08], [5.25, 8.18, 9.96], [5.23, 10.58, 3.48], [8.13, 7.39, 8.57], [0.22, 6.72, 3.22], [7.33, 9.04, 5.57], [9.79, 2.7, 7.82], [1.68, 7.8, 0.07], [0.62, 1.32, 2.21], [7.7, 6.71, 3.17], [6.41, 3.35, 0.57], [3.55, 5.79, 4.05], [3.77, 8.73, 5.5], [5.57, 3.24, 7.82], [9.42, 4.39, 5.04]]}}, "density": {"method": "The volume that VASP's r²SCAN gave after the learned potential's quench.", "known_error": "Against 31 measured amorphous metals it was 3% high on average, and its root-mean-square error in a change was 9%.", "g_per_cm3": 7.57}}